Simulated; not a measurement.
{"formula": "Y2Fe2Rh2IrB4", "space_group": "Fmmm", "property": "orbital make-up of the electronic states", "method": {"name": "r²SCAN, with Löwdin's projections of the states", "program": "our DFT code", "known_error": "In our tests on 61 crystals, our DFT code and VASP agreed within 0.05 eV on a centre and 1 point on a share nine times in ten, but another choice of orbitals often changes a share by 10 to 60% of itself, and typically moves a centre by 0.1 eV, or by 0.3 for an early metal's d and 0.7 for a metal's p."}, "notes": ["Our DFT code projects the states on free atoms' orbitals, made orthogonal by Löwdin's method, and our own script averages over energy, so counts and shares are approximate.", "A shell's centre is the mean energy of the middle 80% of its filled states, over all its element's atoms, and its marks are the means around their 10% and 90% points. Its count includes its share of the bonds, so a formally empty shell has one too.", "Energies are from the Fermi level, and states are counted down to −12 eV, or −17 for Y 4d and B 2p. A shell may have gaps between its marks, so its centre is a mean and needn't be a level. Weight in a distant band can pull a mark far out, and the centre too.", "Densities of states are of both spins, and are converged to about 5%, except beside narrow peaks and in dips. Those at the Fermi level are averaged over about 0.1 eV, so beside a steep edge they take in its tail.", "The rest of the states lies in shells that aren't named, such as most elements' outer s, or in no orbital, as between the atoms. Most metals' empty p shells aren't projected on, so their neighbours' counts and shares take in part of that weight.", "The d shell of Y is wide enough to take in part of the neighbours' states, so its weight in the filled states and at the Fermi level can be too high.", "These states are calculated without spin–orbit coupling, which would split Ir 5d.", "The remaining notes are on the crystal's structure and ground state.", "r²SCAN puts the magnetic metals Cr, Fe and Co too low in energy beside many of their compounds, so one that has been made can seem unstable, most of all where that element is among its competing phases."], "caution": "The crystal's structure or ground state is in some doubt; see the notes after the results.", "structure": {"cell": {"a": 5.239, "b": 9.581, "c": 11.06}, "sites": [["Y", "8i", 0, 0, 0.3541], ["Fe", "8f", 0.25, 0.25, 0.25], ["Rh", "8e", 0.25, 0.25, 0], ["Ir", "4a", 0, 0, 0], ["B", "16m", 0, 0.1597, 0.1408]], "relaxed_in": "r²SCAN", "starting_structure": "a calculated one from the Open Quantum Materials Database"}, "values": {"filled_shells": {"Y 4d": {"electrons_per_atom": 1.9, "centre_eV": -3.06, "lower_mark_eV": -7.3, "upper_mark_eV": -0.6}, "Fe 3d": {"electrons_per_atom": 6.9, "centre_eV": -1.88, "lower_mark_eV": -4.3, "upper_mark_eV": -0.5}, "Rh 4d": {"electrons_per_atom": 8.2, "centre_eV": -3.08, "lower_mark_eV": -6.0, "upper_mark_eV": -0.9}, "Ir 5d": {"electrons_per_atom": 7.8, "centre_eV": -3.49, "lower_mark_eV": -6.4, "upper_mark_eV": -1.2}, "B 2p": {"electrons_per_atom": 2.5, "centre_eV": -3.65, "lower_mark_eV": -6.1, "upper_mark_eV": -1.1}}, "states_at_the_fermi_level_per_eV_per_atom": 0.38, "mean_states_per_eV_per_atom_in_ranges_from_the_fermi_level": {"−1.5 to 0 eV": 0.9, "−0.3 to 0 eV": 0.45, "0 to 0.3 eV": 0.25, "0 to 1.5 eV": 0.37}, "shares_at_the_fermi_level_percent": {"Fe 3d": 41, "Y 4d": 17, "Rh 4d": 15, "B 2p": 13, "Ir 5d": 6, "the rest": 8}, "states_at_the_fermi_level_per_eV_per_atom_of_its_element": {"Y 4d": 0.35, "Fe 3d": 0.85, "Rh 4d": 0.31, "Ir 5d": 0.25, "B 2p": 0.14}}, "ground_state": {"method": "r²SCAN", "program": "our DFT code", "energy_above_hull_meV_per_atom": 65, "magnetic_order": "antiferromagnetic", "kind_of_order_is_decided_in_this_method": false}, "notes_on_the_results": {"notes": ["Within 1.5 eV of the Fermi level the density of states, per eV and atom and averaged over about 0.1 eV, is highest (1.34) at −1.30 eV. It stays above half of that from −2.03 to −0.53 eV, which reaches beyond those 1.5 eV. Within 1.5 eV of the Fermi level it is lowest (0.21) at +0.20 eV.", "The remaining notes are on the crystal's structure and ground state.", "The magnetic order is undecided, since the lowest states are too close to rank with confidence. DFT often gives a metal weak moments that the real one lacks, so this one's may not be real."]}, "run_times": {"this_property": ["Our DFT code, r²SCAN single point with density of states (22 atoms, 175 k-points, 1,053-point k-mesh for the density of states, spin-polarised): 62 s on 16 vCPUs (AMD EPYC)."]}}